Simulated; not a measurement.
{"formula": "CrF3", "space_group": "P4/mbm", "property": "orbital make-up of the electronic states", "method": {"name": "r²SCAN+U (U = 1 eV on Cr), with Löwdin's projections of the states", "program": "our DFT code", "known_error": "In our tests on eleven compounds of Cr to Ni, VASP's U, which acts on other orbitals than our DFT code's, gave the d states 1 to 9 points more of the valence edge, in one made the lowest empty state another band's, and moved the d states' centre up by up to 0.4 eV and the anion's p down by up to 0.6 in the five where those were compared, while another choice of orbitals often changes a share by 10 to 60% of itself."}, "notes": ["Our DFT code projects the states on free atoms' orbitals, made orthogonal by Löwdin's method, and our own script averages over energy, so counts and shares are approximate.", "A shell's centre is the mean energy of the middle 80% of its filled states, over all its element's atoms, and its marks are the means around their 10% and 90% points. Its count includes its share of the bonds, so a formally empty shell has one too.", "What a shell has below the lowest energy that is counted, as in the 2s bands of N, O and F, is left out, so its count can be short.", "Energies are from the valence-band top, and states are counted down to −12 eV. A shell may have gaps between its marks, so its centre is a mean and needn't be a level. Weight in a distant band can pull a mark far out, and the centre too.", "The U lowers the filled states of the shell that it acts on and raises the empty ones, so these figures depend on its size.", "The shares of the highest filled and the lowest empty state are means over any states that are degenerate with them. Those within 0.3 eV can differ, since a flatter band nearby can outweigh that state.", "The rest of the states lies in shells that aren't named, such as most elements' outer s, or in no orbital, as between the atoms. Most metals' empty p shells aren't projected on, so their neighbours' counts and shares take in part of that weight.", "The remaining notes are on the crystal's structure and ground state.", "In our tests on five chlorides and bromides, the gap in r²SCAN with a U was up to 1.5 eV too narrow. We have tested no fluoride, whose gap may be several eV too narrow.", "r²SCAN+U can choose the wrong magnetic order, or give one to a crystal that really has none."], "values": {"filled_shells": {"Cr 3d": {"electrons_per_atom": 3.8, "centre_eV": -2.12, "lower_mark_eV": -5.4, "upper_mark_eV": -0.1}, "F 2p": {"electrons_per_atom": 5.6, "centre_eV": -3.73, "lower_mark_eV": -5.6, "upper_mark_eV": -2.0}}, "shares_within_0.3_eV_of_the_valence_band_top_percent": {"Cr 3d": 67, "F 2p": 30, "the rest": 3}, "shares_within_0.3_eV_of_the_conduction_band_bottom_percent": {"Cr 3d": 84, "F 2p": 6, "the rest": 11}, "shares_of_the_highest_filled_state_percent": {"Cr 3d": 63, "F 2p": 35, "the rest": 2}, "shares_of_the_lowest_empty_state_percent": {"Cr 3d": 85, "F 2p": 3, "the rest": 13}}, "structure": {"cell": {"a": 5.25, "c": 3.806}, "sites": [["Cr", "2a", 0, 0, 0], ["F", "2b", 0, 0, 0.5], ["F", "4g", 0.1914, 0.6914, 0]], "relaxed_in": "r²SCAN+U (U = 1 eV on Cr)", "starting_structure": "a guess, made by putting other elements into another crystal's structure, and relaxing or resizing it with learned potentials"}, "ground_state": {"method": "r²SCAN+U", "program": "our DFT code", "energy_above_hull_meV_per_atom": 22, "magnetic_order": "antiferromagnetic"}, "notes_on_the_results": {"notes": ["The remaining notes are on the crystal's structure and ground state.", "The crystal lies 22 meV per atom above another structure of this formula, a measured one (COD 2102652) in space group R-3c."]}, "run_times": {"this_property": ["Our DFT code, r²SCAN+U single point with density of states (16 atoms, 100 k-points, 968-point k-mesh for the density of states, spin-polarised): 16 s on 16 vCPUs (AMD EPYC)."]}}